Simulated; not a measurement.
{"formula": "CdSiAsP", "space_group": "I2_12_12_1", "property": "lattice thermal conductivity", "of": {"temperature_K": 600}, "method": {"name": "the phonons' Boltzmann equation with three-phonon, four-phonon and isotope scattering, and wave-like tunnelling between branches, on forces from r²SCAN", "program": "The DFT code, phono3py 4.13 and FourPhonon 1.3, with our own scripts for the force constants", "known_error": "In our test of r²SCAN near 300 K on 44 crystals that are bonded in three dimensions, it lay typically 13% above single crystals' measured values and 50% above polycrystals', and one in ten was off by a factor of 2."}, "notes": ["As and P are ordered here on sites with like surroundings, over which a real sample may mix them at random. The conductivity is the ordered model's. Scattering by disorder is left out, so the disordered alloy's may be several times lower, above all where it mixes unlike masses.", "The conductivity is a mean over directions, for the perfect lattice as it is at 0 K, whether or not that survives to this temperature.", "The force constants were fitted to the forces in 178 randomly displaced supercells, with Born charges found by perturbation theory with r²SCAN.", "The strongest bonds set the cubic forces' share, which says little of a loosely held atom.", "The carriers' medians are weighted by the heat that each mode carries, and that of the free path needn't be the product of the other two. These medians follow whichever modes still carry the heat, so more scattering can raise them.", "Branches are counted from the lowest at each wavevector.", "The phonons' mesh has 1,210 wavevectors, and a listed mode's share of the heat is that of all its equivalent wavevectors together. The modes nearest Γ also stand for the longer waves that the mesh misses, so their shares, and those of the lowest frequencies, depend on the mesh. The four-phonon rates are sampled at random, so the lifetime and share of a mode that is scattered mostly that way can be far off.", "Tunnelling between branches is in the conductivity, and is left out of the shares of the heat and of the medians.", "The grains' walls are taken to scatter every phonon. The values by axis within one grain have the bulk crystal's tunnelling.", "Wavevectors q are in the reciprocal axes of the conventional cell.", "The remaining notes are on the crystal's structure and ground state.", "The gap in r²SCAN is typically 20 to 30% too narrow, by our tests."], "structure": {"cell": {"a": 5.766, "b": 5.846, "c": 10.705}, "sites": [["Cd", "4c", 0, 0.25, 0.1173], ["Si", "4c", 0, 0.25, 0.6208], ["As", "4a", 0.2884, 0, 0.25], ["P", "4b", 0.25, 0.5485, 0]], "relaxed_in": "r²SCAN", "starting_structure": "a calculated one, made by putting other elements into a structure from the Materials Project or the Crystallography Open Database and relaxing it with the learned potential PET-OMat"}, "values": {"conductivity_W_per_m_K": 3.9, "conductivity_by_axis_W_per_m_K": {"a": 4.1, "b": 4.0, "c": 3.7}, "isotopically_pure_conductivity_W_per_m_K": 3.9, "conductivity_in_100_nm_grains_W_per_m_K": 1.8, "conductivity_by_axis_within_one_100_nm_grain_W_per_m_K": {"a": 2.0, "b": 1.9, "c": 1.6}, "frequency_below_which_heat_is_carried_in_100_nm_grains_cm-1": {"50%": 46, "90%": 159}, "percent_of_heat_by_the_lowest_three_branches_in_100_nm_grains": 67, "lattice_thermal_diffusivity_mm2_per_s": 2.2, "isochoric_heat_capacity_MJ_per_m3_K": 1.78, "heat_carriers": {"median_free_path_nm": 130, "median_speed_km_per_s": 2.5, "median_lifetime_ps": 38, "percent_of_heat_capacity_that_carries_half_the_heat": 0.23}, "frequency_below_which_heat_is_carried_cm-1": {"50%": 32, "90%": 79}, "percent_of_heat_by_frequency_cm-1": {"0 to 20": 23, "20 to 40": 42, "40 to 60": 19, "60 to 80": 6, "80 to 100": 2, "100 to 120": 1, "120 to 140": 1, "140 to 160": 1, "over 160": 5}, "percent_of_heat_by_branch": {"1": 34, "2": 28, "3": 22, "4": 2, "5": 4, "6": 2, "7 to 24": 8}, "modes_that_carry_the_most_heat": [{"branch": 3, "at": "q = (0, 1/11, 0)", "equivalent_wavevectors": 2, "frequency_cm-1": 26, "speed_km_per_s": 4.9, "lifetime_ps": 110, "percent_of_heat": 4.4}, {"branch": 1, "at": "q = (1/11, 1/11, 0)", "equivalent_wavevectors": 4, "frequency_cm-1": 19, "speed_km_per_s": 2.4, "lifetime_ps": 240, "percent_of_heat": 4.3}, {"branch": 3, "at": "q = (1/11, 0, 0)", "equivalent_wavevectors": 2, "frequency_cm-1": 26, "speed_km_per_s": 4.8, "lifetime_ps": 93, "percent_of_heat": 3.7}, {"branch": 3, "at": "q = (0, 0, 1/5)", "equivalent_wavevectors": 2, "frequency_cm-1": 28, "speed_km_per_s": 4.3, "lifetime_ps": 93, "percent_of_heat": 3.7}, {"branch": 2, "at": "q = (1/11, 0, 0)", "equivalent_wavevectors": 2, "frequency_cm-1": 17, "speed_km_per_s": 3.1, "lifetime_ps": 220, "percent_of_heat": 3.7}, {"branch": 2, "at": "q = (1/11, 1/11, 1/5)", "equivalent_wavevectors": 8, "frequency_cm-1": 26, "speed_km_per_s": 2.5, "lifetime_ps": 81, "percent_of_heat": 2.9}, {"branch": 1, "at": "q = (0, 1/11, 1/5)", "equivalent_wavevectors": 4, "frequency_cm-1": 18, "speed_km_per_s": 2.2, "lifetime_ps": 180, "percent_of_heat": 2.9}, {"branch": 2, "at": "q = (0, 1/11, 0)", "equivalent_wavevectors": 2, "frequency_cm-1": 17, "speed_km_per_s": 3.2, "lifetime_ps": 170, "percent_of_heat": 2.9}], "heat_capacity_weighted_anharmonic_linewidth_percent_of_frequency": 2.3, "cubic_forces_at_classical_thermal_displacements_percent_of_harmonic": 24, "four_phonon_percent_of_heat_carrying_phonons_scattering": 19, "tunnelling_percent_of_conductivity": 3}, "ground_state": {"method": "r²SCAN", "program": "dft", "energy_above_hull_meV_per_atom": 6, "magnetic_order": "none"}, "notes_on_the_results": {"notes": ["The conductivity would be 24% higher without four-phonon scattering, and unchanged in the relaxation-time approximation.", "Our own correction for the longest sound waves, which phono3py's mesh samples poorly, gives 19% of the conductivity.", "Tunnelling isn't calculated again for the mean values without four-phonon scattering, with one isotope of each element and in grains, but is held at 0.12 W/(m K).", "By the fitted force constants, the lowest optical mode at Γ is 58 cm⁻¹, with 72% of its kinetic energy on Cd and 18% on As; and the lowest mode of the waves that double the cell, at the zone-boundary point q = (0, 0, 1), is 47 cm⁻¹, with 69% of its kinetic energy on Cd and 31% on As.", "A separate calculation of its harmonic spectrum, by frozen waves, found no imaginary mode at its own wavevectors."]}, "run_times": {"this_property": ["Drawing of randomly displaced supercells: 1 s on 4 vCPUs (AMD EPYC).", "r²SCAN single point, 64 runs: from 9 s (40 atoms, 9 k-points) to 20 s (40 atoms, 16 k-points) on 16 vCPUs (AMD EPYC), summing to 13 min.", "r²SCAN single point, 118 runs: from 9 s (24 atoms, 9 k-points) to 42 s (32 atoms, 12 k-points) on 4 vCPUs (AMD EPYC), summing to 40 min.", "r²SCAN DFPT permittivity and Born charges with their ground state (8 atoms, 128 k-points, further k-points of its own for the field's response): 25 s on 16 vCPUs (AMD EPYC).", "phono3py and FourPhonon, phonon Boltzmann transport with three-phonon scattering and randomly sampled four-phonon processes, after a fit of force constants to given forces (8 atoms, 1,210 three-phonon q-points): 2.9 min on 16 vCPUs (AMD EPYC).", "Together these used 7.1 vCPU-hours."]}}